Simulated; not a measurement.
{"material": "amorphous La₅₁Hf₃₉Zr₁₀ oxynitride with 10% N", "family": "amorphous high-κ oxides", "design": {"base": "La", "second": "Hf", "second_percent": 39, "third": "Zr", "third_percent": 10, "fourth": null, "fourth_percent": 0, "nitrogen": 10}, "nominal_atomic_percent": {"Hf": 14.65, "La": 19.16, "N": 6.24, "O": 56.19, "Zr": 3.76}, "method": "One cell of this glass, which learned potentials quenched from the melt and DFT then relaxed. One cell's values scatter about the glass's. Springs kept the hot anions from pairing. So fast a quench leaves more disorder than a real glass has, and the composition may really crystallise or unmix. VASP then calculated the cells in r²SCAN+rVV10 at one k-point, without spin. A cell counts as relaxed if no force is over 0.15 eV/Å. A learned potential proposes how the ions follow a strain or a field, and directions in which it slides are pinned. That can leave one cell's modulus a fifth too high. The moduli are Voigt's averages, an upper bound. Neighbours are counted within 1.32 times the cation's usual distance to its three nearest anions, and their means are over the cations. The mean bond length averages each kind of bond's median. The formation energy is from the elements' crystals and molecules, whose runs had their own cutoff and k-meshes, with no correction. The electrons' responses are plain r²SCAN's. The spectrum is of independent electrons on a finer mesh, with the empty bands raised by HSE06's shift. Tauc's line is fitted where α is 30,000 to 200,000 per cm, and no gap is given where it ends well below the cells' lowest transitions. The index is at 633 nm, from ε∞ in a finite field, with that spectrum's dispersion.", "check_against_measurements": {"summary": "Against measurements on dense films and bulk glasses of oxides and oxynitrides, this method's mean error, and its root-mean-square error in a change, were: density 1% low and 5% (45 cases); Young's modulus 18% low and 21% (29 cases); index 1% high and 3% (34 cases); dielectric constant κ 3% low and 37% (76 cases); Tauc gap 13% low and 23% (31 cases, and 1 with no value). Over amorphous materials of all sorts, they were 1% high and 2% for 50 bond lengths, and 1% high and 13% for 53 coordination numbers. No formation energy or thermal conductivity was compared.", "properties": {"density": {"bar": "met", "least_change_taken_as_resolved": "12%"}, "Young's modulus": {"bar": "missed, with an error in a change of 21% (23% among films), against a bar of 11% and 64% for predicting no change", "least_change_taken_as_resolved": "26%"}, "refractive index": {"bar": "missed, with an error in a change of 4.1% among films, against a bar of 3.5% and 19% for predicting no change", "least_change_taken_as_resolved": "7%"}, "dielectric constant κ": {"bar": "missed, with an error in a change of 37% (45% among films), against a bar of 15% and 90% for predicting no change", "least_change_taken_as_resolved": "57%"}, "Tauc gap": {"bar": "missed, with an error in a change of 23%, against a bar of 9% and 39% for predicting no change", "least_change_taken_as_resolved": "26%"}, "mean bond length": {"bar": "missed, with an error in a change of 2.7% among films, against a bar of 2% and 22% for predicting no change", "least_change_taken_as_resolved": "4%"}, "mean coordination number": {"bar": "missed, with an error in a change of 13% (15% among films), against a bar of 10% and 69% for predicting no change", "least_change_taken_as_resolved": "17%"}}}, "known_limit": "In the comparison with measurements, five of nine films with much La or Zr had a calculated κ of 1.6 to 1.8 times the measured one, though two of LaLuO₃ had a third too little. So a rise in κ that comes from adding either may not be real.", "atoms_in_the_cell": {"Hf": 15, "La": 19, "N": 7, "O": 56, "Zr": 4}, "density_g_per_cm3": 7.332, "youngs_modulus_gpa": 106.766, "mean_coordination": 6.289, "mean_bond_length_angstrom": 2.309, "formation_energy_ev_per_atom": -3.502, "static_dielectric_constant": 21.785, "refractive_index": 2.148, "tauc_gap_ev": 4.087, "bulk_modulus_gpa": 99.69, "shear_modulus_gpa": 40.396, "electronic_dielectric_constant": 4.437, "hse06_gap_between_levels_at_gamma_ev": 4.143, "failures": [], "structure_from_the_learned_potential": {"cubic_cell_side_angstrom": 11.495, "positions_angstrom": {"Hf": [[5.702, 10.848, 9.569], [2.321, 3.258, 6.944], [3.527, 1.702, 10.058], [1.538, 2.77, 3.344], [7.26, 7.831, 5.0], [5.268, 1.554, 7.008], [2.868, 10.994, 7.865], [6.008, 7.392, 11.263], [3.133, 8.004, 10.02], [7.282, 4.392, 2.067], [0.566, 7.422, 0.261], [8.486, 2.731, 8.422], [0.313, 5.02, 9.634], [0.035, 8.55, 8.79], [7.261, 3.752, 5.561]], "La": [[8.591, 5.757, 9.799], [11.312, 1.202, 9.174], [3.089, 8.578, 2.442], [6.674, 2.075, 11.346], [4.509, 5.277, 4.62], [8.962, 1.165, 2.873], [8.852, 7.359, 1.73], [9.016, 10.349, 10.584], [1.283, 11.473, 5.041], [3.291, 4.605, 0.58], [2.7, 7.673, 6.52], [8.779, 11.116, 6.784], [4.975, 5.015, 8.609], [1.107, 0.1, 0.989], [0.539, 6.393, 3.628], [10.597, 3.422, 5.736], [10.536, 3.844, 1.127], [6.555, 9.984, 1.957], [4.78, 1.736, 2.921]], "N": [[8.371, 2.921, 1.306], [4.993, 0.885, 5.165], [1.399, 6.831, 9.826], [3.283, 1.665, 7.772], [9.546, 7.935, 4.579], [5.391, 8.151, 5.982], [1.381, 2.518, 5.319]], "O": [[5.567, 3.866, 1.104], [9.12, 10.169, 2.212], [0.189, 4.263, 3.183], [10.261, 10.13, 8.468], [6.207, 3.699, 3.73], [4.248, 1.608, 0.401], [8.632, 1.109, 9.54], [8.712, 2.797, 4.532], [10.002, 3.833, 9.547], [0.182, 8.255, 6.71], [2.986, 10.04, 5.998], [4.224, 6.392, 10.803], [10.876, 8.744, 10.711], [2.417, 0.997, 2.943], [3.656, 3.717, 9.872], [5.572, 1.381, 9.256], [4.95, 8.344, 1.137], [0.949, 9.899, 3.317], [11.123, 7.957, 2.054], [10.424, 6.759, 8.546], [10.745, 0.24, 11.284], [10.303, 11.152, 4.797], [6.881, 5.75, 5.175], [3.212, 3.845, 3.032], [2.147, 8.843, 0.177], [1.046, 4.085, 11.164], [11.432, 1.791, 2.285], [1.037, 0.064, 7.416], [8.66, 4.338, 6.952], [7.658, 8.537, 0.026], [4.585, 10.131, 3.332], [6.779, 0.774, 2.285], [6.729, 11.133, 11.23], [5.166, 8.864, 9.888], [5.037, 10.859, 7.466], [5.41, 3.613, 6.518], [7.251, 9.962, 8.536], [7.334, 1.858, 6.913], [7.245, 5.921, 0.509], [6.567, 6.72, 9.246], [1.846, 6.422, 1.542], [10.576, 5.971, 11.319], [8.038, 7.701, 6.997], [9.103, 5.291, 2.491], [7.192, 10.038, 5.106], [1.66, 1.279, 10.565], [2.05, 9.168, 8.604], [2.805, 6.993, 4.245], [3.171, 5.054, 6.582], [6.979, 7.831, 3.034], [3.644, 11.068, 9.756], [9.996, 1.741, 7.268], [0.82, 3.743, 8.103], [7.123, 3.867, 9.426], [4.103, 7.271, 8.247], [11.173, 5.652, 5.721]], "Zr": [[5.11, 10.334, 5.286], [10.415, 9.516, 3.576], [10.042, 7.096, 6.433], [6.167, 8.255, 7.914]]}}, "structure_relaxed_by_dft": {"cubic_cell_side_angstrom": 11.477, "positions_angstrom": {"Hf": [[5.705, 10.821, 9.55], [2.339, 3.26, 6.947], [3.52, 1.7, 10.023], [1.54, 2.76, 3.335], [7.262, 7.811, 4.971], [5.267, 1.543, 7.004], [2.852, 10.954, 7.861], [6.003, 7.37, 11.235], [3.139, 8.021, 10.02], [7.296, 4.411, 2.067], [0.575, 7.408, 0.265], [8.476, 2.732, 8.399], [0.307, 5.016, 9.618], [0.032, 8.538, 8.799], [7.248, 3.732, 5.55]], "La": [[8.577, 5.732, 9.778], [11.287, 1.24, 9.183], [3.056, 8.574, 2.45], [6.66, 2.089, 11.323], [4.518, 5.295, 4.617], [8.946, 1.148, 2.868], [8.866, 7.356, 1.694], [9.018, 10.357, 10.595], [1.269, 11.456, 5.043], [3.294, 4.592, 0.563], [2.65, 7.634, 6.519], [8.799, 11.091, 6.799], [4.96, 5.02, 8.595], [1.111, 0.056, 0.998], [0.518, 6.361, 3.617], [10.6, 3.436, 5.722], [10.534, 3.815, 1.124], [6.527, 9.961, 1.948], [4.77, 1.746, 2.908]], "N": [[8.363, 2.939, 1.273], [5.004, 0.881, 5.15], [1.396, 6.836, 9.817], [3.281, 1.647, 7.762], [9.546, 7.902, 4.556], [5.375, 8.104, 5.942], [1.405, 2.511, 5.316]], "O": [[5.565, 3.916, 1.114], [9.086, 10.144, 2.203], [0.151, 4.22, 3.236], [10.236, 10.127, 8.484], [6.203, 3.7, 3.726], [4.222, 1.693, 0.397], [8.615, 1.116, 9.529], [8.71, 2.781, 4.527], [9.988, 3.804, 9.539], [0.163, 8.268, 6.726], [2.967, 10.023, 5.991], [4.221, 6.37, 10.76], [10.838, 8.732, 10.724], [2.418, 0.987, 2.928], [3.6, 3.719, 9.805], [5.559, 1.375, 9.238], [4.916, 8.29, 1.136], [0.947, 9.901, 3.29], [11.129, 7.96, 2.052], [10.418, 6.731, 8.546], [10.705, 0.287, 11.33], [10.278, 11.125, 4.787], [6.891, 5.733, 5.154], [3.199, 3.855, 3.028], [2.127, 8.86, 0.192], [1.038, 4.042, 11.134], [11.403, 1.762, 2.327], [1.025, 0.066, 7.438], [8.652, 4.346, 6.935], [7.631, 8.533, 0.032], [4.564, 10.133, 3.313], [6.768, 0.785, 2.263], [6.705, 11.122, 11.219], [5.169, 8.85, 9.888], [5.026, 10.816, 7.453], [5.382, 3.596, 6.507], [7.254, 9.955, 8.505], [7.325, 1.852, 6.903], [7.268, 5.905, 0.48], [6.565, 6.72, 9.223], [1.848, 6.394, 1.528], [10.57, 5.953, 11.304], [8.026, 7.696, 6.979], [9.119, 5.284, 2.482], [7.172, 9.999, 5.07], [1.669, 1.212, 10.53], [2.032, 9.16, 8.62], [2.786, 6.99, 4.242], [3.176, 5.073, 6.584], [6.975, 7.783, 3.004], [3.654, 11.041, 9.75], [9.984, 1.748, 7.255], [0.811, 3.731, 8.077], [7.096, 3.856, 9.398], [4.091, 7.302, 8.234], [11.21, 5.663, 5.736]], "Zr": [[5.097, 10.313, 5.267], [10.399, 9.496, 3.558], [10.023, 7.081, 6.435], [6.145, 8.248, 7.874]]}}, "run_times": ["melt and quench on the learned potential PET-MAD-S 1.6 (with VASP's single points, to correct its pressure), 6 runs (96 to 101 atoms): 9,125 to 10,720 s each on 4 vCPUs (AMD EPYC).", "r²SCAN+rVV10 relaxation in VASP, 6 runs (96 to 101 atoms): 772 to 1,621 s each on 16 vCPUs (AMD EPYC, Intel Xeon).", "r²SCAN response to a field in VASP, 4 runs (96 to 101 atoms): 2,018 to 4,050 s each on 16 vCPUs (AMD EPYC, Intel Xeon).", "r²SCAN+rVV10 force constants in VASP, 4 runs (96 to 101 atoms): 965 to 2,725 s each on 16 vCPUs (AMD EPYC).", "r²SCAN+rVV10 elastic constants in VASP, 6 runs (96 to 101 atoms): 1,467 to 7,851 s each on 16 vCPUs (AMD EPYC, Intel Xeon).", "HSE06 levels in VASP, 4 runs (96 to 101 atoms): 465 to 1,408 s each on 16 vCPUs (AMD EPYC, Intel Xeon).", "r²SCAN optical spectrum in VASP, 4 runs (96 to 101 atoms): 1,032 to 2,309 s each on 16 vCPUs (AMD EPYC, Intel Xeon)."]}